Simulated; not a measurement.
{"formula": "C14H13IN2PdS", "space_group": "P-1", "property": "orbital make-up of the electronic states", "method": {"name": "r²SCAN+rVV10, with Löwdin's projections of the states", "program": "our DFT code", "known_error": "In our tests on 61 crystals, our DFT code and VASP agreed within 0.05 eV on a centre and 1 point on a share nine times in ten, but another choice of orbitals often changes a share by 10 to 60% of itself, and typically moves a centre by 0.1 eV, or by 0.3 for an early metal's d and 0.7 for a metal's p."}, "notes": ["Our DFT code projects the states on free atoms' orbitals, made orthogonal by Löwdin's method, and our own script averages over energy, so counts and shares are approximate.", "A shell's centre is the mean energy of the middle 80% of its filled states, over all its element's atoms, and its marks are the means around their 10% and 90% points. Its count includes its share of the bonds, so a formally empty shell has one too.", "What a shell has below the lowest energy that is counted, as in the 2s bands of N, O and F, is left out, so its count can be short.", "Energies are from the valence-band top, and states are counted down to −12 eV. A shell may have gaps between its marks, so its centre is a mean and needn't be a level. Weight in a distant band can pull a mark far out, and the centre too.", "The shares of the highest filled and the lowest empty state are means over any states that are degenerate with them. Those within 0.3 eV can differ, since a flatter band nearby can outweigh that state.", "The rest of the states lies in shells that aren't named, such as most elements' outer s, or in no orbital, as between the atoms. Most metals' empty p shells aren't projected on, so their neighbours' counts and shares take in part of that weight.", "These states are calculated without spin–orbit coupling, which would split I 5p."], "caution": "The crystal's structure or ground state is in some doubt; see the notes after the results.", "values": {"filled_shells": {"N 2p": {"electrons_per_atom": 3.1, "centre_eV": -5.23, "lower_mark_eV": -9.1, "upper_mark_eV": -1.2}, "H 1s": {"electrons_per_atom": 0.7, "centre_eV": -5.64, "lower_mark_eV": -9.5, "upper_mark_eV": -3.4}, "Pd 4d": {"electrons_per_atom": 8.9, "centre_eV": -2.0, "lower_mark_eV": -4.9, "upper_mark_eV": -0.4}, "C 2p": {"electrons_per_atom": 2.8, "centre_eV": -4.91, "lower_mark_eV": -9.1, "upper_mark_eV": -1.3}, "S 3p": {"electrons_per_atom": 3.8, "centre_eV": -3.73, "lower_mark_eV": -6.8, "upper_mark_eV": -0.9}, "I 5p": {"electrons_per_atom": 5.5, "centre_eV": -1.07, "lower_mark_eV": -2.6, "upper_mark_eV": -0.2}}, "shares_within_0.3_eV_of_the_valence_band_top_percent": {"I 5p": 40, "C 2p": 28, "Pd 4d": 17, "S 3p": 7, "N 2p": 4, "H 1s": 1, "the rest": 3}, "shares_within_0.3_eV_of_the_conduction_band_bottom_percent": {"C 2p": 45, "N 2p": 44, "Pd 4d": 5, "I 5p": 2, "H 1s": 1, "the rest": 4}, "shares_of_the_highest_filled_state_percent": {"I 5p": 45, "C 2p": 21, "S 3p": 14, "Pd 4d": 13, "N 2p": 2, "H 1s": 1, "the rest": 3}, "shares_of_the_lowest_empty_state_percent": {"N 2p": 46, "C 2p": 41, "Pd 4d": 5, "I 5p": 1, "H 1s": 1, "the rest": 4}}, "structure": {"cell": {"a": 7.244, "b": 9.225, "c": 11.502, "alpha": 108.26, "beta": 93.81, "gamma": 98.51}, "sites": [["N", "2i", 0.2196, 0.0776, 0.0263], ["N", "2i", 0.2621, 0.9427, 0.9904], ["H", "2i", 0.0042, 0.202, 0.5504], ["H", "2i", 0.1103, 0.3931, 0.567], ["H", "2i", 0.1025, 0.435, 0.3722], ["H", "2i", 0.0702, 0.4924, 0.8804], ["H", "2i", 0.1413, 0.3467, 0.1497], ["H", "2i", 0.212, 0.0012, 0.3982], ["H", "2i", 0.2202, 0.4082, 0.9611], ["H", "2i", 0.2495, 0.2574, 0.5867], ["H", "2i", 0.2426, 0.0685, 0.8093], ["H", "2i", 0.2447, 0.3902, 0.8048], ["H", "2i", 0.3016, 0.9415, 0.5935], ["H", "2i", 0.3831, 0.6795, 0.5317], ["H", "2i", 0.4233, 0.5481, 0.6876], ["Pd", "2i", 0.29, 0.8289, 0.1101], ["C", "2i", 0.1277, 0.2721, 0.5326], ["C", "2i", 0.1323, 0.3198, 0.3286], ["C", "2i", 0.1513, 0.2221, 0.3985], ["C", "2i", 0.1521, 0.2708, 0.2042], ["C", "2i", 0.1936, 0.074, 0.3418], ["C", "2i", 0.1934, 0.123, 0.1487], ["C", "2i", 0.2157, 0.0213, 0.2182], ["C", "2i", 0.21, 0.4651, 0.8915], ["C", "2i", 0.281, 0.9546, 0.7809], ["C", "2i", 0.296, 0.878, 0.8677], ["C", "2i", 0.3112, 0.882, 0.6607], ["C", "2i", 0.347, 0.7307, 0.8333], ["C", "2i", 0.358, 0.7344, 0.626], ["C", "2i", 0.3785, 0.6597, 0.7125], ["S", "2i", 0.3875, 0.6399, 0.9463], ["I", "2i", 0.3388, 0.6992, 0.2775]], "relaxed_in": "r²SCAN+rVV10", "starting_structure": "a measured one from the Crystallography Open Database"}, "ground_state": {"method": "r²SCAN+rVV10", "program": "our DFT code", "energy_above_hull_meV_per_atom": 250, "magnetic_order": "none"}, "notes_on_the_results": {"notes": ["The remaining notes are on the crystal's structure and ground state.", "Its volume ends 5% smaller than in the measured structure from which it began. The calculation leaves out thermal and zero-point expansion.", "In our tests on crystals of molecules, so narrow a gap in r²SCAN+rVV10 was typically 25 to 40% narrower than HSE06's."]}, "run_times": {"this_property": ["Our DFT code, r²SCAN+rVV10 single point with density of states (64 atoms, 36 k-points, 280-point k-mesh for the density of states): 2.6 min on 16 vCPUs (AMD EPYC)."]}}